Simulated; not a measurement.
{"formula": "Sr3Ge2O7", "space_group": "I4/mmm", "property": "band gap", "method": {"name": "HSE06, without phonons or spin–orbit coupling, but for the values that name the coupling", "program": "dft", "known_error": "In our tests on 31 oxides and halides of Zn, Cd, Ga, In, Ge, Sn or Sb, HSE06's gap was nearly always narrower than the measured one, by 0.55 eV on average."}, "notes": ["Coordinates of k are in the reciprocal axes of the conventional cell."], "structure": {"cell": {"a": 3.823, "c": 19.938}, "sites": [["Sr", "2a", 0, 0, 0], ["Sr", "4e", 0, 0, 0.1838], ["Ge", "4e", 0, 0, 0.404], ["O", "2b", 0, 0, 0.5], ["O", "4e", 0, 0, 0.3094], ["O", "8g", 0, 0.5, 0.0947]], "relaxed_in": "r²SCAN", "starting_structure": "a calculated one from the Open Quantum Materials Database"}, "values": {"band_gap_eV": 3.38, "gap_type": "indirect", "valence_top_at": "zone-boundary point k = (0.5, 0.5, 0)", "conduction_bottom_at": "Γ", "least_direct_gap_eV": 3.94, "least_direct_gap_at": "Γ", "band_gap_with_spin_orbit_eV": 3.38}, "ground_state": {"method": "r²SCAN", "program": "dft", "energy_above_hull_meV_per_atom": 76, "band_gap_eV": 2.32, "magnetic_order": "none"}, "notes_on_the_results": {"notes": ["Spin–orbit coupling doesn't change the gap in r²SCAN on this structure, and so is taken not to change HSE06's."]}, "run_times": {"this_property": ["HSE06 single point with band energies (12 atoms, 72 k-points, bands at 1 k-point): 17 s on 16 vCPUs (AMD EPYC).", "r²SCAN+SOC single point with band energies (12 atoms, 72 k-points, with a search for the band edges over many further k-points): 8 s on 16 vCPUs (Intel Xeon).", "Together these used 6.7 vCPU-minutes.", "Of these, the runs added for a study of the band edges with spin–orbit coupling (methods run: r²SCAN+SOC) used 2.1 vCPU-minutes.", "A calculation may also rest on runs that weren't added for it."]}}